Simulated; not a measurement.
{"formula": "YNi3Sn2", "space_group": "P-62m", "property": "relaxed structure and formation energy", "method": {"name": "r²SCAN", "program": "dft", "known_error": "On alloys and other crystals with few anions or none in our tests, it missed measured formation enthalpies by 0.05 eV per atom and volumes by 1.5% on average. Its competing phases and elements may have used any of our builds. Put on one zero, their energies agreed within 0.13 meV per atom in nine of ten, but about one magnetic run in fifty ended in another state."}, "notes": ["A learned potential took the relaxation's first steps, and DFT finished it. No distortion of lower symmetry was looked for, except any that an order of spins or orbitals brings, so the crystal may be unstable against one.", "The values with spin–orbit coupling rest on a further run, with no atom moved. All the others leave it out.", "The hull is built from a list of measured and predicted phases of these elements, in the same method. Most of those were relaxed by a learned potential and then loosely by DFT, which in a few left the potential's cell as it was.", "In our tests the cohesive energies of 22 transition metals missed by 0.4 eV per atom on average, and a compound carries its elements' errors in proportion.", "The states at the Fermi level are averaged over about 0.1 eV.", "A label such as Y1 counts that element's sites, in the structure's order.", "The formation energy is relative to hcp Y (ferromagnetic in r²SCAN, unlike the real metal; the moments lower that metal by about 40 meV per Y atom), ferromagnetic fcc Ni and grey Sn.", "The relaxed crystal is itself among the listed phases, one from the Materials Project.", "r²SCAN puts grey tin, the reference for Sn, about 0.1 eV per atom too far below white tin, the metal (against the real difference in Mehl et al., arXiv:2010.07168). So a metal's formation energy can be about 0.1 eV too high for each Sn atom, as our fit to measured intermetallics also finds, with a wide scatter. That changes its energy above the hull only where elemental Sn is a competing phase."], "structure": {"cell": {"a": 9.219, "c": 4.221}, "sites": [["Y", "1a", 0, 0, 0], ["Y", "2d", "1/3", "2/3", 0.5], ["Ni", "3g", 0.2917, 0, 0.5], ["Ni", "6j", 0.1659, 0.7911, 0], ["Sn", "3f", 0.468, 0, 0], ["Sn", "3g", 0.7424, 0, 0.5]], "relaxed_in": "r²SCAN", "before_relaxation": {"source": "a calculated one from the Materials Project", "space_group": "P-62m", "cell": {"a": 9.298, "c": 4.218}, "sites": [["Y", "1a", 0, 0, 0], ["Y", "2d", "1/3", "2/3", 0.5], ["Ni", "3g", 0.2963, 0, 0.5], ["Ni", "6j", 0.1676, 0.7932, 0], ["Sn", "3f", 0.4708, 0, 0], ["Sn", "3g", 0.7472, 0, 0.5]]}}, "values": {"formation_energy_eV_per_atom": -0.44, "energy_above_hull_meV_per_atom": 7, "cohesive_energy_eV_per_atom": 4.54, "band_gap_eV": 0.0, "states_at_fermi_level_per_eV_per_atom": 0.61, "unenhanced_sommerfeld_coefficient_mJ_per_K2_per_mol_of_atoms": 1.43, "density_g_per_cm3": 8.06, "volume_Å3_per_atom": 17.26, "magnetic_order": "none", "formation_energy_with_spin_orbit_eV_per_atom": -0.44, "band_gap_with_spin_orbit_eV": 0.0, "states_at_fermi_level_with_spin_orbit_per_eV_per_atom": 0.61, "dimensions_of_bonding": 3, "is_polar": false, "nearest_neighbours_Å": {"Ni–Sn": 2.47, "Y–Ni": 3.0}, "neighbours": {"Y1": "12 Ni (6 at 3.00 and 6 at 3.42 Å) and 6 Sn at 3.18 Å", "Y2": "9 Ni (6 at 3.15 and 3 at 3.28 Å) and 9 Sn (6 at 3.41 and 3 at 3.47 Å)", "Ni1": "4 Sn (2 at 2.55 and 2 at 2.66 Å), 4 Ni at 2.70 Å and 4 Y (2 at 3.28 and 2 at 3.42 Å)", "Ni2": "4 Sn (1 at 2.47, 2 at 2.51 and 1 at 2.58 Å), 3 Ni (1 at 2.65 and 2 at 2.70 Å) and 3 Y (1 at 3.00 and 2 at 3.15 Å)", "Sn1": "6 Ni (2 at 2.47, 2 at 2.58 and 2 at 2.66 Å), 2 Sn at 3.29 Å and 4 Y at 3.41 Å", "Sn2": "6 Ni (4 at 2.51 and 2 at 2.55 Å), 4 Y (2 at 3.18 and 2 at 3.47 Å) and 2 Sn at 3.29 Å [distorted icosahedron]"}, "lowest_mixture_of_other_formulas": [{"formula": "YNiSn", "space_group": "Pnma", "share_of_atoms": 0.438, "formation_energy_eV_per_atom": -0.708, "structure_is_from": "the Materials Project"}, {"formula": "Ni3Sn2", "space_group": "Pnma", "share_of_atoms": 0.417, "formation_energy_eV_per_atom": -0.215, "structure_is_from": "the Materials Project"}, {"formula": "YNi5Sn", "space_group": "P6_3/mmc", "share_of_atoms": 0.146, "formation_energy_eV_per_atom": -0.329, "structure_is_by_analogy": true}], "energy_above_that_mixture_meV_per_atom": 7}, "notes_on_the_results": {"notes": ["Learned potentials relaxed some other structures of this formula and put them higher, and DFT didn't calculate them. The nearest is in space group P6/mmm, and is estimated to lie about 105 meV per atom higher.", "No lower state came from starting with parallel or opposed spins."]}, "run_times": {"relaxation_and_ground_state": ["r²SCAN single point, 12 runs: from 15 s (18 atoms, 160 k-points, light settings) to 5.3 min (36 atoms, 80 k-points, spin-polarised, light settings) on 4 vCPUs, summing to 21 min.", "r²SCAN relaxation (18 atoms, 144 k-points, 5 steps): 75 s on 4 vCPUs (Intel Xeon Platinum 8488C).", "r²SCAN single point with band energies (18 atoms, 250 k-points, bands at 92 k-points): 2.1 min on 4 vCPUs (Intel Xeon Platinum 8488C).", "r²SCAN single point with density of states (18 atoms, 112 k-points, 896-point k-mesh for the density of states): 15 s on 16 vCPUs (AMD EPYC 9R45).", "r²SCAN+SOC single point with density of states (18 atoms, 112 k-points, 896-point k-mesh for the density of states): 6 s on one H100 GPU.", "Together these used 1.7 vCPU-hours and 6 s of an H100."]}}